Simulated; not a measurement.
{"property": "binding energies and charge levels of a defect pair", "host": "wurtzite GaN", "formula": "GaN", "space_group": "P6_3mc", "defect": "As on a site of N next to Mn on a site of Ga", "symbol": "As_N–Mn_Ga", "method": "The defects' values and the gaps are calculated by DFT, and not measured. The main ones are the hybrid HSE06's, with r²SCAN's beside them where those were obtained. The program is the DFT code, a plane-wave PAW code, at 420 eV, with one mean-value k-point in each supercell. In every functional the cell is held at r²SCAN's lattice, and the host's sites and the distances between them are r²SCAN's. At each charge r²SCAN relaxed many starts in the small cell (sites, bonds made or broken, spins and random moves), and the best of those in the main cell. HSE06 then relaxed the best few at the charges that might be stable, with further starts where a carrier might settle on one atom. Charged cells have Kumagai and Oba's correction (Phys. Rev. B 89, 195205), by our own code, with the static permittivity. Band edges are the perfect crystal's in the same functional, a hybrid's from a coarse mesh plus r²SCAN's change to a fine one, and they aren't shifted to the measured gap. As a check of the size, r²SCAN's lowest structures were relaxed again in the large cell. There is no spin–orbit coupling, dispersion term or vibrational energy. Each run's spin is collinear and fixed. Open shells with no net spin were tried only on dangling bonds in a covalent crystal, or where some moments had turned over by themselves. Holes on separate anions were mostly tried only with parallel spins, so their net spin is undecided.", "known_error": "Against 60 measured levels of pairs, most of them in Si and none a deep one in an oxide, this method's HSE06 missed by 0.09 eV on average and by at most 0.42, so close levels or spins may be in the wrong order, and 14 of the 60 came out metastable or at or beyond a band's edge. Against 18 measured binding energies HSE06 missed by 0.21 eV on average and by at most 0.74, nearly always binding too strongly. Other functionals' values weren't checked against measurements. Levels in wide-gap oxides and nitrides are probably less sure, since they move with the share of exact exchange. The large cell moved about 95% of r²SCAN's levels and bindings by 0.09 eV or less, though it tends to move a layered host's further. Searching 61 defects again, with three times the random moves, found a lower state in HSE06 for 5 of them, by 0.2 to 0.5 eV, and at 7 of 183 stable charges.", "definitions": "The two parts are nearest neighbours of their kinds of site, and an interstitial lies beside its partner or on an atom beside it. A binding energy is the separate parts' energy less the pair's, so it's positive where they attract. At a fixed charge the parts share it in the cheapest way that their counted states allow, which may leave a hole (h⁺) or an electron (e⁻) to the crystal. At a given Fermi level each has its own stable charge, and electrons come and go at that level. A neutral defect is the lowest of its neutral state and its charged ones with their carriers given to the crystal, at the band's edge or self-trapped. Each charge has the lowest sites, shape and spin that were found for it, so a level may join states on unlike sites. Levels are thermodynamic. Stable charges, structures and unlabelled values are HSE06's. A level at or just beyond an edge is of a localised state, and may lie inside the real gap, above all where HSE06's is too narrow. Another functional's values are for the same charges, from its own valence band, and may lie outside its own gap. They're left out where no such state was obtained in it, or its lowest isn't counted. A state isn't counted if a carrier has over 30% of its weight spread on the far half of the atoms, so shallow, hydrogen-like levels are missing, and such a donor or acceptor shows as charged across the gap. Nor is one in which the host breaks down at an extreme charge, by joining its anions with more holes than the parts bring or by further atoms leaving their sites, though most that have a milder charge's shape do count, as do most pairs with v_O at +2. Such states weren't searched in full. A state's energy is its cell's less the perfect cell's, with its electrons exchanged at the valence band's top and no reservoir for its atoms. Its nearest atoms are in Å from its middle. An atom's moment is the spin in its share of the cell, which can be a neighbour's dangling bond's. A small v is a vacancy.", "notes_with_values_in_HSE06_unless_they_name_another_method": [], "band_gap_eV": {"HSE06": 3.2, "r2SCAN": 2.35}, "binding_energies": {"at_fixed_charge": [{"reaction": "As_N(0) + Mn_Ga(+2) → As_N–Mn_Ga(+2)", "binding_eV": {"HSE06": 1.14, "r2SCAN": 1.06, "r2SCAN_in_the_large_cell": 1.08}}, {"reaction": "As_N(0) + Mn_Ga(+1) → As_N–Mn_Ga(+1)", "binding_eV": {"HSE06": 1.13, "r2SCAN": 1.06, "r2SCAN_in_the_large_cell": 1.07}}, {"reaction": "As_N(0) + Mn_Ga(0) → As_N–Mn_Ga(0)", "binding_eV": {"HSE06": 0.89, "r2SCAN": 0.87, "r2SCAN_in_the_large_cell": 0.88}}, {"reaction": "As_N(0) + Mn_Ga(-1) → As_N–Mn_Ga(-1)", "binding_eV": {"HSE06": 0.01, "r2SCAN": 0.07, "r2SCAN_in_the_large_cell": 0.07}}], "by_fermi_level_in_HSE06": [{"fermi_level": "the valence band's top", "reaction": "As_N(+1) + Mn_Ga(+2) + e⁻ → As_N–Mn_Ga(+2)", "binding_eV": {"HSE06": 0.73}}, {"fermi_level": "mid-gap", "reaction": "As_N(0) + Mn_Ga(0) → As_N–Mn_Ga(0)", "binding_eV": {"HSE06": 0.89}}, {"fermi_level": "the conduction band's bottom", "reaction": "As_N(0) + Mn_Ga(-1) → As_N–Mn_Ga(-1)", "binding_eV": {"HSE06": 0.01}}], "between_neutral_defects_in_HSE06": {"binding_eV": {"HSE06": 0.89}, "with_their_carriers_in_the_crystal": []}}, "stable_charges_in_HSE06": [2, 1, 0, -1], "charge_transition_levels": [{"transition": "(+2/+1)", "above_valence_band_eV": {"HSE06": 0.44, "r2SCAN": 0.38, "r2SCAN_in_the_large_cell": 0.41}, "below_conduction_band_in_HSE06_eV": 2.75}, {"transition": "(+1/0)", "above_valence_band_eV": {"HSE06": 1.1, "r2SCAN": 1.0, "r2SCAN_in_the_large_cell": 1.0}, "below_conduction_band_in_HSE06_eV": 2.1}, {"transition": "(0/-1)", "above_valence_band_eV": {"HSE06": 2.48, "r2SCAN": 2.22, "r2SCAN_in_the_large_cell": 2.22}, "below_conduction_band_in_HSE06_eV": 0.71}], "parts_alone": {"As_N": {"stable_charges_in_HSE06": [1, 0], "charge_transition_levels": [{"transition": "(+1/0)", "above_valence_band_eV": {"HSE06": 0.4, "r2SCAN": 0.06, "r2SCAN_in_the_large_cell": 0.05}, "below_conduction_band_in_HSE06_eV": 2.79}]}, "Mn_Ga": {"stable_charges_in_HSE06": [2, 1, 0, -1], "charge_transition_levels": [{"transition": "(+2/+1)", "above_valence_band_eV": {"HSE06": 0.44, "r2SCAN": 0.38, "r2SCAN_in_the_large_cell": 0.4}, "below_conduction_band_in_HSE06_eV": 2.76}, {"transition": "(+1/0)", "above_valence_band_eV": {"HSE06": 0.86, "r2SCAN": 0.81, "r2SCAN_in_the_large_cell": 0.8}, "below_conduction_band_in_HSE06_eV": 2.34}, {"transition": "(0/-1)", "above_valence_band_eV": {"HSE06": 1.6, "r2SCAN": 1.42, "r2SCAN_in_the_large_cell": 1.41}, "below_conduction_band_in_HSE06_eV": 1.6}]}}, "states": [{"method": "HSE06", "charge": 4, "stable_for_fermi_levels_eV": null, "net_spin_μB": 0, "structure": "One As lies on a 4-fold site of N, with 1 Mn at 2.06 Å, 3 Ga at 2.46 to 2.47 Å and 3 N at 2.95 to 2.96 Å. One Mn lies 0.35 Å from a 4-fold site of Ga, with 3 N at 1.75 to 1.76 Å and 1 As at 2.06 Å. Those two atoms are 2.06 Å apart.", "energy_eV": {"HSE06": -4583.214}, "of_which_Kumagai_Oba_correction_eV": 2.991}, {"method": "HSE06", "charge": 3, "stable_for_fermi_levels_eV": null, "net_spin_μB": 1, "structure": "One As lies on a 4-fold site of N, with 1 Mn at 2.25 Å, 3 Ga at 2.35 to 2.42 Å and 3 N at 2.99 to 3.01 Å. One Mn lies 0.52 Å from a 4-fold site of Ga, with 3 N at 1.78 to 1.79 Å and 1 As at 2.25 Å. Those two atoms are 2.25 Å apart. Its largest moments, in μB, are 2.32 on Mn, -0.53 on As and -0.10 on N. With opposed moments it may be a broken-symmetry stand-in, in which case the true spin state and the gaps to other spins may differ.", "energy_eV": {"HSE06": -4585.092}, "of_which_Kumagai_Oba_correction_eV": 1.802}, {"method": "HSE06", "charge": 2, "stable_for_fermi_levels_eV": [0.0, 0.44], "net_spin_μB": 2, "structure": "One As lies on a 4-fold site of N, with 1 Mn at 2.23 Å and 3 Ga at 2.32 Å. One Mn lies 0.48 Å from a 4-fold site of Ga, with 3 N at 1.80 Å and 1 As at 2.23 Å. Those two atoms are 2.23 Å apart. Its largest moments, in μB, are 2.39 on Mn and -0.14 on As.", "energy_eV": {"HSE06": -4585.521}, "of_which_Kumagai_Oba_correction_eV": 0.894, "nearest_atoms": ["As 0.00 0.00 1.12", "Mn 0.00 0.00 -1.12", "N 0.00 -1.79 -1.33", "N -1.55 0.89 -1.33", "N 1.55 0.89 -1.33", "Ga 0.00 -2.14 2.03", "Ga -1.85 1.06 2.03", "Ga 1.85 1.06 2.03"], "next_state_found": {"method": "HSE06", "higher_by_eV": {"HSE06": 0.03}, "net_spin_μB": 2, "structure": "One As lies on a 4-fold site of N, with 1 Mn at 2.22 Å and 3 Ga at 2.32 to 2.33 Å. One Mn lies 0.41 Å from a 4-fold site of Ga, with 3 N at 1.79 Å and 1 As at 2.22 Å. Those two atoms are 2.22 Å apart. Its largest moments, in μB, are 2.33 on Mn and -0.13 on As."}}, {"method": "HSE06", "charge": 1, "stable_for_fermi_levels_eV": [0.44, 1.1], "net_spin_μB": 3, "structure": "One As lies on a 4-fold site of N, with 1 Mn at 2.28 Å and 3 Ga at 2.30 to 2.31 Å. One Mn lies 0.55 Å from a 4-fold site of Ga, with 3 N at 1.89 Å and 1 As at 2.28 Å. Those two atoms are 2.28 Å apart. Its largest moments, in μB, are 3.19 on Mn and -0.19 on As.", "energy_eV": {"HSE06": -4585.077}, "of_which_Kumagai_Oba_correction_eV": 0.288, "nearest_atoms": ["As 0.02 0.01 1.14", "Mn -0.02 -0.01 -1.14", "N -1.59 1.02 -1.30", "N 0.08 -1.89 -1.30", "N 1.61 0.93 -1.28", "Ga 0.04 -2.10 2.05", "Ga -1.80 1.09 2.05", "Ga 1.86 1.07 2.06", "N 0.02 0.02 -3.78"], "next_state_found": {"method": "HSE06", "higher_by_eV": {"HSE06": 0.09}, "net_spin_μB": 3, "structure": "One As lies on a 4-fold site of N, with 1 Mn at 2.26 Å and 3 Ga at 2.31 to 2.32 Å. One Mn lies 0.48 Å from a 4-fold site of Ga, with 3 N at 1.88 Å and 1 As at 2.26 Å. Those two atoms are 2.26 Å apart. Its largest moments, in μB, are 3.16 on Mn and -0.19 on As."}}, {"method": "HSE06", "charge": 0, "stable_for_fermi_levels_eV": [1.1, 2.48], "net_spin_μB": 4, "structure": "One As lies on a 4-fold site of N, with 3 Ga at 2.29 to 2.30 Å and 1 Mn at 2.31 Å. One Mn lies 0.60 Å from a 4-fold site of Ga, with 4 N at 1.99 to 2.53 Å and 1 As at 2.31 Å. Those two atoms are 2.31 Å apart. Its largest moments, in μB, are 3.92 on Mn and -0.19 on As.", "energy_eV": {"HSE06": -4583.98}, "of_which_Kumagai_Oba_correction_eV": 0, "nearest_atoms": ["As 0.00 0.00 1.16", "Mn 0.00 0.00 -1.16", "N -1.73 0.99 -1.26", "N 1.73 0.99 -1.26", "N 0.00 -1.99 -1.26", "Ga -1.82 1.04 2.09", "Ga 1.82 1.04 2.09", "Ga 0.00 -2.10 2.09", "N 0.01 0.00 -3.69"], "next_state_found": {"method": "HSE06", "higher_by_eV": {"HSE06": 0.21}, "net_spin_μB": 4, "structure": "One As lies on a 4-fold site of N, with 1 Mn at 2.28 Å and 3 Ga at 2.29 to 2.30 Å. One Mn lies 0.50 Å from a 4-fold site of Ga, with 3 N at 1.98 Å and 1 As at 2.28 Å. Those two atoms are 2.28 Å apart. Its largest moments, in μB, are 3.96 on Mn and -0.21 on As."}}, {"method": "HSE06", "charge": -1, "stable_for_fermi_levels_eV": [2.48, 3.2], "net_spin_μB": 5, "structure": "One As lies on a 4-fold site of N, with 3 Ga at 2.25 Å and 1 Mn at 2.35 Å. One Mn lies 0.54 Å from a 4-fold site of Ga, with 3 N at 2.05 Å and 1 As at 2.35 Å. Those two atoms are 2.35 Å apart. Its largest moments, in μB, are 4.43 on Mn.", "energy_eV": {"HSE06": -4581.495}, "of_which_Kumagai_Oba_correction_eV": 0.037, "nearest_atoms": ["As 0.00 0.00 1.18", "Mn 0.00 0.00 -1.18", "N 1.77 1.02 -1.39", "N 0.00 -2.04 -1.39", "N -1.77 1.02 -1.39", "Ga 1.80 1.03 2.05", "Ga -1.80 1.03 2.04", "Ga 0.00 -2.08 2.04", "N 0.00 0.00 -3.86"], "next_state_found": {"method": "HSE06", "higher_by_eV": {"HSE06": 0.02}, "net_spin_μB": 5, "structure": "One As lies on a 4-fold site of N, with 3 Ga at 2.25 to 2.26 Å and 1 Mn at 2.35 Å. One Mn lies 0.53 Å from a 4-fold site of Ga, with 3 N at 2.04 Å and 1 As at 2.35 Å. Those two atoms are 2.35 Å apart. Its largest moments, in μB, are 4.43 on Mn."}}], "search": {"charges_tried": [-2, -1, 0, 1, 2, 3, 4], "r2SCAN_relaxations_in_the_small_cell": 383, "r2SCAN_relaxations_in_the_main_cell": 42, "HSE06_relaxations": 22}, "host_crystal": {"lattice": "relaxed in r²SCAN", "primitive_cell_Å": ["3.1830 0.0000 0.0000", "-1.5915 2.7566 0.0000", "0.0000 0.0000 5.1833"], "atoms_Å": ["Ga 0.0000 1.8377 0.0001", "Ga 1.5915 0.9189 2.5917", "N 0.0000 1.8377 1.9530", "N 1.5915 0.9189 4.5447"], "static_permittivity_in_r2SCAN_xx_yy_zz": [9.6, 9.6, 10.6], "supercells": {"small": {"atoms": 72, "nearest_image_Å": 9.9}, "main": {"atoms": 156, "nearest_image_Å": 12.6, "matrix": [[3, -1, 1], [-2, -3, 2], [1, -2, -2]], "k_point": [0.23, 0.27, 0.25]}, "large": {"atoms": 312, "nearest_image_Å": 16.4}}}, "run_times": ["search of many r²SCAN relaxations, four at a time, in the small cell, 9 runs (72 atoms): 874 to 2,180 s each on 16 vCPUs (AMD EPYC).", "r²SCAN relaxation, in the main cell, 49 runs: 49 to 528 s each on 8 vCPUs (AMD EPYC, Intel Xeon).", "HSE06 band edges, in the primitive cell (4 atoms): 11 s on 32 vCPUs (AMD EPYC).", "r²SCAN band edges, in the primitive cell, 2 runs (4 atoms): 6 to 9 s each on 32 vCPUs (AMD EPYC).", "HSE06 relaxation, in the main cell, 23 runs: 6 to 35 s each on one H100.", "r²SCAN relaxation, in the large cell: 58 s on 32 vCPUs (AMD EPYC).", "r²SCAN relaxation, in the large cell, 4 runs: 9 to 11 s each on one H100."]}